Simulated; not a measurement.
{"formula": "Mg2MnVO6", "space_group": "P1", "property": "relaxed structure and formation energy", "method": {"name": "r²SCAN+U (U = 1.7 eV on Mn and 1 eV on V)", "program": "dft", "known_error": "On oxides and halides with a U in our tests, it missed measured formation enthalpies by 0.03 eV per atom and volumes by 1% on average. Its competing phases and elements may have used any of our builds. Put on one zero, their energies agreed within 0.13 meV per atom in nine of ten, but about one magnetic run in fifty ended in another state."}, "notes": ["A learned potential took the relaxation's first steps, and DFT finished it. No distortion of lower symmetry was looked for, except any that an order of spins or orbitals brings, so the crystal may be unstable against one.", "The hull is built from a list of measured and predicted phases of these elements, in the same method. Most of those were relaxed by a learned potential and then loosely by DFT, which in a few left the potential's cell as it was.", "The energies of the metals with a U, and of O₂, F₂ and Cl₂, each have a shift that is fitted to measured formation enthalpies.", "A label such as Mg1 counts that element's sites, in the structure's order.", "The formation energy is relative to hcp Mg, Mn's fitted energy, V's fitted energy and O₂'s fitted energy.", "Our list of phases has no other structure of this formula, so none was compared.", "In our tests on oxides, the gap in r²SCAN with a U missed measured ones by 0.5 eV on average, and was about as often too wide as too narrow.", "r²SCAN+U can choose the wrong magnetic order, or give one to a crystal that really has none."], "caution": "Some of these results are doubtful; see the notes after them.", "values": {"formation_energy_eV_per_atom": -2.524, "energy_above_hull_meV_per_atom": 96, "band_gap_eV": 0.66, "gap_is_direct": false, "least_direct_gap_eV": 0.78, "density_g_per_cm3": 4.18, "volume_Å3_per_atom": 9.95, "magnetic_order": "ferromagnetic", "kind_of_order_is_decided_in_this_method": true, "net_moment_μB_per_formula_unit": 4.0, "dimensions_of_bonding": 3, "is_polar": true, "nearest_neighbours_Å": {"V–O": 1.77, "Mn–O": 1.85, "Mg–O": 2.0}, "neighbours": {"Mg1 and Mg2": "6 O at 2.00 to 2.22 Å [MgO₆ octahedron, uneven bonds, angles 75 to 110°]", "Mn": "6 O (5 at 1.85 to 2.08 and 1 at 2.34 Å) [MnO₆ octahedron, uneven bonds, angles 79 to 104°]", "V": "6 O at 1.77 to 2.15 Å [VO₆ octahedron, uneven bonds, angles 78 to 101°]", "O1 and O3": "1 Mn at 1.86 to 2.05 Å, 2 Mg at 2.00 to 2.13 Å and 1 V at 1.91 to 2.07 Å", "O2": "1 V at 1.77 Å, 2 Mg at 2.05 and 2.13 Å and 1 Mn at 2.34 Å", "O4 and O6": "1 V at 1.77 to 1.81 Å, 1 Mn at 2.04 to 2.08 Å and 2 Mg at 2.06 to 2.22 Å", "O5": "1 Mn at 1.85 Å, 2 Mg at 2.00 and 2.06 Å and 1 V at 2.15 Å"}, "shortest_distances_of_other_pairs_Å": {"Mg–V": 2.84, "Mg–Mn": 2.92, "Mg–Mg": 3.58, "Mn–V": 3.63}, "lowest_mixture_of_other_formulas": [{"formula": "Mg3V2O8", "space_group": "Cmce", "share_of_atoms": 0.65, "formation_energy_eV_per_atom": -2.774, "structure_is_from": "the Materials Project"}, {"formula": "MgMn2O4", "space_group": "I4_1/amd", "share_of_atoms": 0.35, "formation_energy_eV_per_atom": -2.335, "structure_is_from": "the Materials Project"}], "energy_above_that_mixture_meV_per_atom": 96}, "structure": {"cell": {"a": 4.976, "b": 5.048, "c": 5.34, "alpha": 61.93, "beta": 89.47, "gamma": 61.19}, "sites": [["Mg", "1a", 0, 0, 0], ["Mg", "1a", 0.4945, 0.0168, 0.481], ["Mn", "1a", 0.7825, 0.4374, 0.3543], ["V", "1a", 0.2833, 0.4253, 0.8536], ["O", "1a", 0.0752, 0.5157, 0.1649], ["O", "1a", 0.2091, 0.8578, 0.6983], ["O", "1a", 0.3985, 0.9539, 0.1469], ["O", "1a", 0.5623, 0.2689, 0.6623], ["O", "1a", 0.6871, 0.2479, 0.1703], ["O", "1a", 0.9304, 0.5189, 0.6602]], "relaxed_in": "r²SCAN+U (U = 1.7 eV on Mn and 1 eV on V)", "before_relaxation": {"source": "a calculated one from the Alexandria database", "space_group": "P1", "cell": {"a": 5.036, "b": 5.128, "c": 5.398, "alpha": 62.21, "beta": 89.58, "gamma": 61.31}, "sites": [["Mg", "1a", 0, 0, 0], ["Mg", "1a", 0.498, 0.0124, 0.4857], ["Mn", "1a", 0.7827, 0.4368, 0.3578], ["V", "1a", 0.2863, 0.4228, 0.8622], ["O", "1a", 0.0781, 0.5161, 0.1649], ["O", "1a", 0.2122, 0.8564, 0.6987], ["O", "1a", 0.3971, 0.9546, 0.1474], ["O", "1a", 0.5653, 0.2649, 0.6646], ["O", "1a", 0.6858, 0.245, 0.1708], ["O", "1a", 0.9302, 0.5181, 0.6617]]}}, "notes_on_the_results": {"notes": ["Through its 6 O, Mg1 shares a face with 1 Mn, edges with 3 V, and corners with 6 Mg (Mg–O–Mg 122 to 127°) and 3 Mn. Through its 6 O, Mg2 shares a face with 1 V, edges with 3 Mn, and corners with 6 Mg (Mg–O–Mg 122 to 127°) and 3 V. Through its 6 O, Mn shares a face with 1 Mg, edges with 3 Mg, and corners with 3 Mg and 6 V. Through its 6 O, V shares a face with 1 Mg, edges with 3 Mg, and corners with 3 Mg and 6 Mn.", "Occupations of the d shells' natural orbitals, out of 1 for each spin, with U = 1.7 eV on Mn and 1 eV on V: Mn, majority 0.99 × 3, 0.93, 0.47 and minority 0.25, 0.16, 0.10, 0.08, 0.07; V, majority 0.40, 0.38, 0.35, 0.31, 0.28 and minority 0.37, 0.35, 0.26, 0.23 × 2.", "The electrons with a U may settle in several states, and this is the lowest that a search found in this cell.", "The band gap is indirect, from the zone-boundary point k = (0, 0, 0.5) to a point near k = (−0.24, 0.36, 0.07). Both edges of the gap belong to the majority spin. The least direct gap within one spin lies at a point near k = (−0.17, 0.39, 0.04). Here k is in the reciprocal axes of the conventional cell."]}, "run_times": {"relaxation_and_ground_state": ["The learned potential PET-OMat, first guess at the structure, which DFT may not use (10 atoms): 10 s on 4 vCPUs (AMD EPYC).", "r²SCAN+U single point, 4 runs (10 atoms, spin-polarised): from 10 s (48 k-points, light settings) to 26 s (5×5×5 k-mesh) on 4 vCPUs (AMD EPYC), summing to 69 s.", "r²SCAN+U single point, 17 runs (spin-polarised): from 10 s (10 atoms, 216 k-points, light settings) to 82 s (40 atoms, 112 k-points) on 16 vCPUs (AMD EPYC), summing to 5.8 min.", "r²SCAN+U search for the lowest filling of the orbitals, 2 runs (10 atoms, 3×3×3 k-mesh, spin-polarised, light settings): 12 to 13 s each on 4 vCPUs (AMD EPYC).", "r²SCAN+U relaxation, 6 runs (spin-polarised): from 28 s (10 atoms, 448 k-points, 2 steps) to 2.5 min (40 atoms, 112 k-points, 7 steps) on 16 vCPUs (AMD EPYC), summing to 6.2 min.", "r²SCAN+U single point with band energies, 3 runs (10 atoms, 448 k-points, spin-polarised): from 20 s (bands at 15 k-points) to 43 s (bands at 658 k-points) on 16 vCPUs (AMD EPYC), summing to 85 s.", "Together these used 3.7 vCPU-hours."]}}